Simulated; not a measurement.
{"what": "The passage of one Sc atom through monolayer h-BN with a single B vacancy whose 3 rim atoms are replaced by O.", "series": ["Metals through monolayer h-BN with a single B vacancy whose 3 rim atoms are replaced by O (the metal changes)", "Sc through openings in monolayer h-BN (the opening changes)"], "method": "Plane-wave PAW DFT in our DFT code, with a smooth cutoff about 540 eV, Gaussian smearing of 0.01 eV, a dipole correction and a search for lower electronic states at each minimum and top. Structures, and every value that names no other method, are from r²SCAN+rVV10 on Γ alone, at its own lattice constant. The values of HSE06+rVV10, rev-vdW-DF2, RPBE are single points at those structures, and not their own minima or saddles. HSE06's rVV10 has our DFT code's own fitted damping. RPBE has no dispersion. The periodic cell is neutral, with one guest, and the sheet free-standing, with no substrate, metal film or field. Energies are static, with no zero-point or thermal terms, and with collinear spin and no spin–orbit coupling.", "search": "The learned potential PET-MAD-S 1.6 proposed the structures: it dropped the atom on up to ten spots of each face (or of one, where they're alike) and put it at 16 random places in the sheet, all within 2.3 Å of the defect's middle, and relaxed 15 ways through, of which 1 had its minima relaxed in DFT. The minima and tops given here were then relaxed in r²SCAN+rVV10, with every atom free and the cell fixed, the tops by a climbing elastic band. The atom was also dropped into the widest channel in r²SCAN+rVV10 itself. The path is the lowest over all those hops, which may be joined through copies by symmetry. Hops that looked far lower than the highest weren't climbed. No path was tried on which the atom stays behind in place of one of the sheet's, so a lower route may exist.", "lab_check": "The barriers are unchecked, as we found no measured one for a metal's passage through a known opening. Against related measurements, mostly on supported sheets or bulk crystals, r²SCAN+rVV10 missed two of our marks. Taking a top under the free atom's energy plus 0.3 eV as passable, it gave 4 of 5 reported outcomes (3 of them inferred with DFT's help), but not the only one that was blocked, Au at bilayer silica. For K on graphene it gave a binding 46% (0.46 eV) stronger, and a height just over 7% lower, than those on graphite, against marks of 25% and 7%. It met our marks on 6 bond lengths in graphene's holes (1.2% off on average; 4 are EXAFS fits of N-doped carbon powders) and on adatoms' sites and magnetism (5 of 6 right, but not Co's site).", "known_errors": "The search can miss a lower path or minimum. A second one, with other random starts and twice the effort, moved 5 of 58 random cases' barriers by over 0.1 eV: one down by 0.4 eV (53%), and four up by 8 to 14%. Another learned potential led DFT to a barrier over 0.1 eV lower in 2 of 27 (by 4 to 5%), and to such a deeper minimum in 1 of 28 (by 7% of its binding). Cells about twice as large moved 10 barriers by 0.05 eV on average (1.5% of their mean, but 45% of the smallest), and their binding energies by up to 7%, though the cases that depend most on the k-mesh weren't among them. In 4 cases VASP, on the same structures, differed by up to 0.02 eV in the barrier (at most 8%) and up to 0.13 eV in the binding energy (29% of that one).", "definitions": "A minimum counts if the guest has pulled none of the sheet's atoms from its place and lies within 3.1 Å of the defect's axis, or else only where no other was found. A landing is the lowest such one that an atom dropped from that side relaxed into, which can lie within the sheet, or at which the proposed paths stopped at over 0.5 Å from the middle on that side, if the way from there has the same top. A barrier is the path's top over that landing, so it leaves out the energy to get away again afterwards. The binding energy is the free atom's and the empty sheet's, less that of the deepest minimum that counts, which needn't lie on the path. A height is over the sheet's middle plane, as that lies about the atom. The solid metal is hcp Sc.", "empty_sheet": {"cell": "O3B35N33", "unstrained_lattice_constant_A": 2.499, "faces_are_alike": true, "widest_straight_channel_radius_to_the_nuclei_A": 1.54, "buckling_A": 0.01, "cell_moment_muB": {"r²SCAN+rVV10": 0.0, "HSE06+rVV10": 0.0, "rev-vdW-DF2": 0.0, "RPBE": 0.0}, "highest_filled_and_lowest_empty_level_from_the_upper_vacuum_eV": {"r²SCAN+rVV10": [-6.14, -0.83], "HSE06+rVV10": [-6.69, -1.02]}, "about": "This is the lowest form that was found from starts near the plain cut. One whose atoms have hopped to other sites could be lower.", "largest_move_as_the_opening_relaxed_A": 0.1}, "free_atom_moment_muB": {"r²SCAN+rVV10": 1.0, "HSE06+rVV10": 1.0, "rev-vdW-DF2": 1.0, "RPBE": 1.0}, "outcome": "In its deepest minimum the guest has opened a bond of the sheet, and pushed one O 2.4 Å from its site. That minimum still counts, as each atom keeps at least half of its bonds.", "energies": {"binding_energy_eV": {"r²SCAN+rVV10": 1.43, "HSE06+rVV10": 1.01, "rev-vdW-DF2": 1.47, "RPBE": 0.98}, "top_over_the_free_atom_eV": {"r²SCAN+rVV10": 0.46, "HSE06+rVV10": 0.9, "rev-vdW-DF2": 0.35, "RPBE": 0.97}, "deepest_minimum_over_the_solid_metal_eV": {"r²SCAN+rVV10": 2.77}, "top_over_the_solid_metal_eV": {"r²SCAN+rVV10": 4.66}, "deepest_minimum_over_an_adatom_on_the_perfect_sheet_eV": {"r²SCAN+rVV10": -0.78, "HSE06+rVV10": -0.73, "rev-vdW-DF2": -0.93, "RPBE": -1.04}, "top_over_an_adatom_on_the_perfect_sheet_eV": {"r²SCAN+rVV10": 1.11, "HSE06+rVV10": 1.18, "rev-vdW-DF2": 0.89, "RPBE": 0.9}}, "landing_from_above": {"nearest_neighbours_A": {"O": [1.92, 2.22, 2.23], "B": [2.35, 2.51]}, "guest_hirshfeld_moment_muB": 0.8, "guest_bader_charge_e": 1.33, "sheet_bonds_opened": ["B–O from 1.37 to 2.97 Å"], "largest_move_of_a_sheet_atom_A": 2.35, "cell_moment_muB": {"r²SCAN+rVV10": 1.0, "HSE06+rVV10": 1.0, "rev-vdW-DF2": 1.0, "RPBE": 1.0}, "highest_filled_and_lowest_empty_level_from_the_upper_vacuum_eV": {"r²SCAN+rVV10": [-2.48, -1.71], "HSE06+rVV10": [-2.8, -1.49]}}, "top_of_the_path": {"height_A": -1.2, "nearest_neighbours_A": {"O": [1.99, 2.14, 2.16], "B": [2.58, 2.66]}, "guest_hirshfeld_moment_muB": 1.3, "guest_bader_charge_e": 1.07, "largest_move_of_a_sheet_atom_A": 1.5, "cell_moment_muB": {"r²SCAN+rVV10": 1.0, "HSE06+rVV10": 1.0, "rev-vdW-DF2": 1.0, "RPBE": 1.0}, "highest_filled_and_lowest_empty_level_from_the_upper_vacuum_eV": {"r²SCAN+rVV10": [-2.43, -2.05], "HSE06+rVV10": [-3.01, -1.96]}, "energy_of_bending_the_sheet_alone_eV": 3.82}, "path": {"about": "From above to below, in r²SCAN+rVV10. Energies count from the landing from above, and the images' include the smearing's entropy.", "steps": [{"minimum_eV": 0.0, "height_A": 1.1, "nearest_neighbours_A": {"O": [1.92, 2.22, 2.23], "B": [2.35, 2.51]}}, {"hop": "a copy of another by symmetry", "top_eV": 1.51, "images_height_A": [1.1, 0.85, -0.21, -0.95, -1.28, -1.55, -1.65], "images_eV": [0.0, 0.18, 1.51, 1.05, 0.81, 0.4, 0.28], "images_cell_moment_muB": [1.0, 1.0, 1.0, 1.0, 1.0, 1.0, 1.0]}, {"minimum_eV": 0.28, "height_A": -1.65, "nearest_neighbours_A": {"O": [2.22, 2.33, 2.33], "B": [2.64, 2.64]}}, {"hop": "climbed", "top_eV": 1.89, "images_height_A": [-1.65, -1.83, -1.2, -1.0, -1.1], "images_eV": [0.28, 0.34, 1.89, 0.28, 0.0], "images_cell_moment_muB": [1.0, 1.0, 1.0, 1.0, 1.0]}, {"minimum_eV": 0.0, "height_A": -1.1, "nearest_neighbours_A": {"O": [1.92, 2.22, 2.23], "B": [2.35, 2.51]}}], "crosses_this_far_from_the_axis_A": 0.5}, "structures": {"about": "Cartesian positions in Å, from r²SCAN+rVV10, of the guest and of 24 of the sheet's atoms about its way.", "cell": [[14.996, 0.0, 0.0], [-7.498, 12.987, 0.0], [0.0, 0.0, 14.0]], "empty": ["O 1.34 -0.77 0.00", "B -1.22 2.17 0.00", "O 0.00 1.54 0.00", "N -1.25 3.62 0.00", "B 1.27 -2.14 0.00", "N 2.51 -2.89 0.00", "B 2.49 -0.03 0.00", "N 3.76 -0.73 0.00", "B 1.22 2.17 0.00", "N 2.46 1.42 0.00", "B 0.00 4.34 0.00", "N 1.25 3.62 0.00", "B 3.76 -2.17 0.00", "B 3.72 2.15 0.00", "N -3.76 -0.73 0.00", "B -3.76 -2.17 0.00", "N -2.51 -2.89 0.00", "B -2.49 -0.03 0.00", "O -1.34 -0.77 0.00", "B -3.72 2.15 0.00", "N -2.46 1.42 0.00", "B 0.00 -4.30 0.00", "B -1.27 -2.14 0.00", "N 0.00 -2.84 0.00"], "landing_from_above": ["Sc -0.24 0.43 1.47", "O 1.34 -0.76 0.45", "B -1.25 2.12 0.18", "O 0.96 1.77 2.13", "N -1.26 3.57 0.13", "B 1.27 -2.15 0.20", "N 2.49 -2.88 0.06", "B 2.54 0.01 0.26", "N 3.75 -0.73 0.01", "B 1.42 2.24 0.95", "N 2.51 1.43 0.30", "B 0.00 4.30 0.25", "N 1.26 3.63 0.46", "B 3.75 -2.17 -0.01", "B 3.74 2.16 0.07", "N -3.79 -0.74 -0.27", "B -3.79 -2.18 -0.22", "N -2.53 -2.89 -0.14", "B -2.57 -0.01 -0.13", "O -1.37 -0.75 -0.02", "B -3.78 2.16 -0.15", "N -2.53 1.42 -0.07", "B -0.02 -4.30 0.02", "B -1.30 -2.16 -0.02", "N -0.02 -2.82 0.10"], "top_of_the_path": ["Sc -0.14 0.04 -1.40", "O 1.36 -0.75 -0.10", "B -1.23 2.18 -0.04", "O 0.03 1.55 0.14", "N -1.24 3.61 0.04", "B 1.26 -2.16 -0.16", "N 2.50 -2.88 -0.05", "B 2.54 -0.01 0.04", "N 3.77 -0.72 0.09", "B 1.26 2.21 0.13", "N 2.48 1.44 0.08", "B 0.00 4.34 0.13", "N 1.26 3.63 0.17", "B 3.76 -2.17 0.05", "B 3.76 2.17 0.09", "N -3.75 -0.75 0.07", "B -3.78 -2.18 0.12", "N -2.53 -2.88 0.05", "B -2.45 -0.18 -0.27", "O -1.81 -1.05 -1.40", "B -3.69 2.11 -0.18", "N -2.40 1.36 -0.25", "B -0.02 -4.26 -0.20", "B -1.39 -2.04 -0.32", "N -0.03 -2.77 -0.30"]}, "run_times": ["relaxation with r²SCAN+rVV10 in our DFT code (2 atoms): 4 s on 8 vCPUs (AMD EPYC).", "starting structures, relaxed by the learned potential PET-MAD-S 1.6 (71 atoms): 59 s on 4 vCPUs (AMD EPYC).", "r²SCAN+rVV10 relaxations in our DFT code, with searches for lower electronic states, 8 runs (71 to 72 atoms): 30 to 443 s each on 16 vCPUs (AMD EPYC, AMD EPYC 9755, Intel Xeon).", "a search for resting places and paths, by the learned potential PET-MAD-S 1.6 (72 atoms): 863 s on 8 vCPUs (AMD EPYC).", "r²SCAN+rVV10 climbing elastic band in our DFT code, with a search for lower electronic states at its top, 2 runs (72 atoms): 595 to 700 s each on 16 vCPUs (AMD EPYC).", "single points in our DFT code, with searches for lower electronic states, by r²SCAN+rVV10, rev-vdW-DF2, RPBE, 4 runs (1 to 72 atoms): 47 to 260 s each on 16 vCPUs (AMD EPYC, Intel Xeon).", "HSE06+rVV10 single point in our DFT code, started from r²SCAN+rVV10's, with searches for lower electronic states, 2 runs (72 atoms): 23 to 26 s each on one H100.", "single points in our DFT code, with searches for lower electronic states, by r²SCAN+rVV10 (71 atoms): 50 s on 16 vCPUs (Intel Xeon).", "HSE06+rVV10 single point in our DFT code, started from r²SCAN+rVV10's, with searches for lower electronic states, 2 runs (1 to 71 atoms): 16 to 20 s each on one H200.", "r²SCAN+rVV10 relaxation of the solid metal in our DFT code (2 atoms): 23 s on 8 vCPUs (AMD EPYC)."]}